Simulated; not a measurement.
{"formula": "Li2AcInO4", "space_group": "I-42m", "property": "refractive index and optical absorption", "method": {"name": "r²SCAN by independent particles, moved to HSE06's gap, without excitons, local fields, phonons or spin–orbit coupling", "program": "dft", "known_error": "In our tests on 54 crystals with direct gaps over 1.2 eV, it missed the refractive index measured below the gap by 3% on average, while Abbe numbers were about a quarter too high, and absorption near the edge was often only half the measured."}, "notes": ["The remaining notes are on the crystal's structure and ground state.", "The gap in r²SCAN is typically 20 to 30% too narrow, by our tests.", "With spin–orbit coupling a gap in r²SCAN is usually too narrow, so it needn't be nearer the real one than the gap without."], "caution": "Some of these results are doubtful; see the notes after them.", "values": {"refractive_index_at_long_wavelengths": 1.92, "electronic_permittivity": 3.67, "refractive_index_at_589_nm": 1.96, "refractive_index_at_589_nm_by_polarisation": {"across c": 1.94, "along c": 1.99}, "birefringence_at_long_wavelengths": 0.047, "birefringence_at_589_nm": 0.052, "abbe_number": 32, "onset_of_direct_absorption_at_1_per_μm_eV": 4.26, "onset_above_band_gap_eV": 0.02, "onset_of_direct_absorption_at_10_per_μm_eV": 4.89, "direct_absorption_at_589_nm_per_μm": 0, "efficiency_of_an_ideal_solar_cell_0.5_μm_thick_by_direct_absorption_percent": 0.0}, "structure": {"cell": {"a": 5.499, "c": 6.969}, "sites": [["Li", "4d", 0, 0.5, 0.25], ["In", "2a", 0, 0, 0], ["Ac", "2b", 0, 0, 0.5], ["O", "8i", 0.2173, 0.2173, 0.1711]], "relaxed_in": "r²SCAN", "starting_structure": "a calculated one from the Alexandria database"}, "ground_state": {"method": "r²SCAN", "program": "dft", "energy_above_hull_meV_per_atom": 57, "magnetic_order": "none"}, "notes_on_the_results": {"notes": ["Every transition is moved up by 0.95 eV, which makes the least direct gap 4.24 eV, as in HSE06. That is also its band gap.", "The transition across r²SCAN's least direct gap, at Γ, is allowed: its Kane energy 2|p|²/m is 2.94 eV, as a mean over polarisations (4.4 across c and 0.00 along c). That is summed over the 2 transitions within about 0.03 eV of the lowest.", "Some polarisation reaches 1 per μm at 4.25 eV, and at 4.35 eV all of them do, a spread of 0.10 eV. By axis, it is first reached at 4.25 eV across c and 4.35 eV along c.", "Up to 11 eV, the mean ε₂, smoothed by 0.1 eV, has peaks of 3.5 at 7.0 eV, 4.8 at 9.1 eV, 5.0 at 10.0 eV and 4.8 at 10.7 eV.", "Spin–orbit coupling, which is left out, narrows the least direct gap by 0.23 eV, and may move the onsets by as much.", "The onsets share the error of HSE06's gap. In our tests on crystals other than halides to which it gave 4 to 6 eV, HSE06 missed 14 measured band gaps by 0.4 eV on average, nearly always too narrow, and 28 edges of absorption by as much, either way."]}, "run_times": {"this_property": ["HSE06 single point with band energies (8 atoms, 75 k-points, bands at 3 k-points): 16 s on 16 vCPUs (Intel Xeon).", "r²SCAN single point with independent-particle optics, 2 runs (8 atoms, 144 k-points): 10 s (1 k-point for the optics, 26 empty bands) and 2.0 min (36 empty bands, k·p interpolation between the k-points) on 4 vCPUs (Intel Xeon).", "Together these used 13 vCPU-minutes."]}}